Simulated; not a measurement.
{"formula": "BaYNiTe3", "space_group": "C2/m", "property": "relaxed structure and formation energy", "method": {"name": "r²SCAN+rVV10", "program": "dft"}, "notes": ["A learned potential took the relaxation's first steps, and DFT finished it. No distortion of lower symmetry was looked for, except any that an order of spins or orbitals brings, so the crystal may be unstable against one.", "The values with spin–orbit coupling rest on a further run, with no atom moved and the spins started along c. All the others leave it out.", "The hull is built from a list of measured and predicted phases of these elements, in the same method. Most of those were relaxed by a learned potential and then loosely by DFT, which in a few left the potential's cell as it was.", "In our tests the cohesive energies of 22 transition metals missed by 0.4 eV per atom on average, and a compound carries its elements' errors in proportion.", "The states at the Fermi level are averaged over about 0.1 eV.", "A label such as Y1 counts that element's sites, in the structure's order.", "Our list of phases has no other structure of this formula, so none was compared.", "r²SCAN+rVV10 can give a metal moments that are too large, or that the real one lacks, and can choose the wrong order."], "values": {"formation_energy_eV_per_atom": -1.388, "energy_above_hull_meV_per_atom": 79, "cohesive_energy_eV_per_atom": 4.55, "band_gap_eV": 0.0, "states_at_fermi_level_per_eV_per_atom": 0.26, "unenhanced_sommerfeld_coefficient_mJ_per_K2_per_mol_of_atoms": 0.62, "density_g_per_cm3": 6.07, "volume_Å3_per_atom": 30.47, "magnetic_order": "antiferromagnetic", "kind_of_order_is_decided_in_this_method": true, "net_moment_μB_per_formula_unit": 0.0, "formation_energy_with_spin_orbit_eV_per_atom": -1.38, "band_gap_with_spin_orbit_eV": 0.0, "states_at_fermi_level_with_spin_orbit_per_eV_per_atom": 0.27, "dimensions_of_bonding": 3, "is_polar": false, "nearest_neighbours_Å": {"Ni–Te": 2.59, "Y–Te": 2.99, "Ba–Te": 3.44}, "neighbours": {"Ba": "8 Te at 3.44 to 3.97 Å and 2 Ni at 3.95 Å [1 more Te at 4.72 Å]", "Y1": "6 Te (2 at 3.01 and 4 at 3.07 Å) and 4 Ni at 3.51 Å [YTe₆ octahedron]", "Y2": "6 Te (2 at 2.99 and 4 at 3.07 Å) [YTe₆ octahedron]", "Ni": "4 Te (1 at 2.59, 2 at 2.63 and 1 at 2.65 Å) and 2 Y at 3.51 Å [NiTe₄ tetrahedron, angles 106 to 113°]", "Te1": "2 Ni at 2.63 Å (113° apart), 2 Y at 2.99 and 3.01 Å and 2 Ba at 3.44 Å", "Te2": "1 Ni at 2.59 Å, 2 Y at 3.07 Å and 3 Ba (2 at 3.48 and 1 at 3.97 Å)", "Te3": "1 Ni at 2.65 Å, 2 Y at 3.07 Å and 3 Ba (2 at 3.48 and 1 at 3.86 Å)"}, "lowest_mixture_of_other_formulas": [{"formula": "BaY2Te4", "space_group": "Pnma", "share_of_atoms": 0.583, "formation_energy_eV_per_atom": -1.85, "structure_is_from": "the Materials Project"}, {"formula": "Ni3Te2", "space_group": "R32", "share_of_atoms": 0.208, "formation_energy_eV_per_atom": -0.168, "structure_is_by_analogy": true}, {"formula": "BaTe", "space_group": "Fm-3m", "share_of_atoms": 0.167, "formation_energy_eV_per_atom": -2.114, "structure_is_from": "the Materials Project"}, {"formula": "Ni", "share_of_atoms": 0.042}], "energy_above_that_mixture_meV_per_atom": 79}, "structure": {"cell": {"a": 14.753, "b": 4.386, "c": 11.304, "beta": 91.44}, "sites": [["Ba", "4i", 0.2526, 0, 0.2543], ["Y", "2a", 0, 0, 0], ["Y", "2c", 0, 0, 0.5], ["Ni", "4i", 0.4699, 0, 0.7597], ["Te", "4i", 0.0676, 0, 0.7514], ["Te", "4i", 0.3616, 0, 0.9367], ["Te", "4i", 0.3648, 0, 0.5661]], "relaxed_in": "r²SCAN+rVV10", "before_relaxation": {"source": "a calculated one from the Alexandria database", "space_group": "Cmcm", "cell": {"a": 4.36, "b": 15.026, "c": 11.372}, "sites": [["Ba", "4c", 0, 0.2531, 0.25], ["Y", "4a", 0, 0, 0], ["Ni", "4c", 0, 0.5296, 0.25], ["Te", "4c", 0, 0.9337, 0.25], ["Te", "8f", 0, 0.3638, 0.5659]]}}, "notes_on_the_results": {"notes": ["The crystal's relaxation began in space group Cmcm with 12 atoms in the primitive cell, and didn't keep that symmetry.", "Through its 8 Te, Ba shares faces with 2 Ba, edges with 4 Ba, 6 Y and 3 Ni, and corners with 4 Y and 4 Ni. Through its 6 Te, each Y shares edges with 6 Ba, 2 Y and 4 Ni, and corners with 4 Ba and 2 Y (Y–Te–Y 141°). Through its 4 Te, Ni shares edges with 3 Ba and 4 Y, and corners with 4 Ba and 2 Ni (Ni–Te–Ni 113°).", "The formation energy is relative to bcc Ba, hcp Y (ferromagnetic in r²SCAN+rVV10, unlike the real metal; the moments lower that metal by about 40 meV per Y atom), ferromagnetic fcc Ni and trigonal Te.", "The Ni₃Te₂ in the mixture lies 9 meV per atom below a measured form, which is in space group P2_1/m (COD 1533591)."], "on_the_method": {"known_error": "On compounds with a large volume per atom in our tests, it missed measured formation enthalpies by 0.06 eV per atom and volumes by 1.7% on average. Its competing phases and elements may have used any of our builds. Put on one zero, their energies agreed within 0.13 meV per atom in nine of ten, but about one magnetic run in fifty ended in another state."}}, "run_times": {"relaxation_and_ground_state": ["The learned potential PET-OMat, first guess at the structure, which DFT may not use (12 atoms): 8 s on 4 vCPUs (AMD EPYC).", "r²SCAN+rVV10 single point (12 atoms, 24 k-points, spin-polarised): 4.4 min on 4 vCPUs (Intel Xeon).", "r²SCAN+rVV10 relaxation, 2 runs (spin-polarised): 24 s (12 atoms, 120 k-points, 5 steps) and 77 s (24 atoms, 54 k-points, 6 steps) on 16 vCPUs (AMD EPYC).", "r²SCAN+rVV10 single point (12 atoms, 96 k-points, light settings): 16 s on 4 vCPUs (Intel Xeon).", "r²SCAN+rVV10 single point, 16 runs (spin-polarised): from 9 s (12 atoms, 96 k-points, light settings) to 1.9 min (24 atoms, 160 k-points) on 16 vCPUs, summing to 10 min.", "r²SCAN+rVV10 single point with band energies (24 atoms, 160 k-points, bands at 105 k-points, spin-polarised): 1.9 min on 16 vCPUs (AMD EPYC).", "r²SCAN+rVV10 single point with density of states (24 atoms, 40 k-points, 320-point k-mesh for the density of states, spin-polarised): 2.1 min on 16 vCPUs (Intel Xeon).", "r²SCAN+rVV10+SOC single point with density of states (24 atoms, 40 k-points, 320-point k-mesh for the density of states): 4.8 min on 16 vCPUs (Intel Xeon).", "Together these used 5.8 vCPU-hours."]}}